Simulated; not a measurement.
{"formula": "CaMgSi", "space_group": "Pnma", "property": "point defect", "of": {"defect": "interstitial Si"}, "method": {"name": "HSE06 supercell at one k-point, with the atoms held where r²SCAN left them after a search in PBEsol, and corrected for its size", "program": "VASP 6.6.1, with our DFT code for the band gap and the permittivities, our DFT code for the step to the valence-band top, and pydefect 0.10.1 for the correction", "known_error": "This sort of defect wasn't checked systematically, but donors' levels deeper than 0.1 eV were 0.3 eV from measured ones on average, and anion vacancies' 0.5 eV. Any check of this hybrid's levels against measurement, here or in the notes, used r²SCAN's step from the supercell's highest filled level to the valence-band top. None was repeated with the hybrid's own step, which is used here. That step is calculated in our DFT code, and is taken to be the same in VASP."}, "notes": ["Charges from +4 to 0 were calculated, in a supercell of 48 atoms whose images lie 11.1 Å apart. There, at one mean-value k-point, away from Γ, VASP relaxed 19 defect structures with PBEsol, and then, with r²SCAN, the best at each charge that the defect held. A relaxation stops, often at its first step in the second functional, once it is predicted to gain under 4 meV more in the first or 8 meV in the second, and that gain is counted. One that runs out of steps may have up to 50 meV left. The size correction (after Kumagai and Oba) uses a static permittivity of 24 to 28 by axis, from our DFT code's perturbation theory with r²SCAN. That functional gives this crystal a direct gap of only 0.18 eV, so the permittivity is a rough one, from a coarse k-mesh that avoids the points of high symmetry.", "Only its likeliest places were calculated, so a lower one may have been missed. Only the nearest neighbours are listed, so longer bonds may be left out."], "caution": "Some of these results are doubtful; see the notes after them.", "structure": {"cell": {"a": 7.473, "b": 4.426, "c": 8.272}, "sites": [["Ca", "4c", 0.0189, 0.25, 0.1811], ["Mg", "4c", 0.1435, 0.25, 0.5639], ["Si", "4c", 0.271, 0.25, 0.8861]], "relaxed_in": "r²SCAN", "starting_structure": "a measured one from the Crystallography Open Database"}, "values": {"host_band_gap_eV": 0.29, "stable_charges": [0], "further_charges_may_be_stable": true, "transition_levels": []}, "ground_state": {"method": "r²SCAN", "program": "our DFT code", "energy_above_hull_meV_per_atom": 0, "magnetic_order": "none"}, "notes_on_the_results": {"notes": ["VASP then ran HSE06 on three of the defect's structures and on the perfect cell, with the atoms held. Those are the states that were stable in r²SCAN or might become so, and the hybrid hasn't tested any other charge. The valence-band top is the perfect cell's highest level, moved by HSE06's own step from its k-point to the true top, and the gap of 0.3 eV is HSE06's by our DFT code. The step from the perfect cell's highest filled level to the valence-band top is 0.39 eV, by two HSE06 runs in our DFT code on r²SCAN's structures: the perfect supercell at its one k-point, and the crystal's own cell on a k-mesh. Having only one k-point shifts that level, usually downwards through the exact exchange, and counting the step from it cancels that error.", "The defect is neutral at every Fermi level, with no level found in the gap. No positive state was found to be stable in the gap (though the crossing (+1/0) lies only 0.05 eV inside the valence band). No negative state was found to be stable in the gap.", "Counting from the valence-band top, the study from r²SCAN's energies, in the same gap, has no level in the gap.", "At a charge of 0, it has 2 Si at 2.35 to 2.40 Å, 2 Mg at 2.61 Å and 2 Ca at 2.65 to 2.71 Å.", "No run was made at a negative charge, since the search stops where PBEsol shows no level of the defect's own for more electrons, so such a state isn't ruled out.", "The remaining notes are on the crystal's structure and ground state.", "Learned potentials relaxed some other structures of this formula and put them higher, and DFT didn't calculate them, so one may still be lower.", "In r²SCAN, a gap as narrow as this crystal's is often half the real one, or less."]}, "run_times": {"this_property": ["Our DFT code, r²SCAN single point (12 atoms, 45 k-points): 5 s on 4 vCPUs (AMD EPYC).", "Our DFT code, HSE06 single point with band energies, 3 runs (12 atoms, 54 k-points): from 68 s (bands at 2 k-points) to 87 s (bands at 4 k-points) on 16 vCPUs (AMD EPYC), summing to 3.8 min.", "Our DFT code, r²SCAN single point with band energies (12 atoms, 72 k-points, bands at 4 k-points): 8 s on 4 vCPUs (AMD EPYC).", "Our DFT code, r²SCAN DFPT permittivity and Born charges with their ground state (12 atoms, 45 k-points): 84 s on 16 vCPUs (AMD EPYC).", "Our DFT code, r²SCAN DFPT Γ-point phonons with their ground state (12 atoms, 45 k-points): 5.2 min on 16 vCPUs (AMD EPYC).", "pydefect, finite-size charge corrections, 17 runs: 2 to 3 s each on 4 vCPUs, summing to 36 s.", "Our DFT code, HSE06 single point of the perfect supercell for the step to the valence-band top (48 atoms, 1 k-point): 16 s on 16 vCPUs (Intel Xeon).", "Our DFT code, HSE06 single point with band edges for the step to the valence-band top (12 atoms, 72 k-points): 18 s on 16 vCPUs (Intel Xeon).", "Its runs, timed or not, include those on the perfect crystal, and the semilocal search for the defect's structures."]}}